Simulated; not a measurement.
{"material": "amorphous SiO₂/largely crystalline HfO₂ with an oxide layer of Sm", "family": "dipole layers between amorphous silica and largely crystalline hafnia", "design": {"dopant": "Sm", "codopant": null, "share": 50}, "added_cations_1e14_per_cm2": {"Sm": 7.26}, "method": "Learned potentials made this structure. NEP89 quenched the two films, and PET-MAD relaxed them, and then, with every mass set to 25 u, melted the middle of the stack at 5000 K, held it at 3200 K for 4.5 ps, cooled it to 1400 K in 9 ps and then to 100 K, and relaxed it. r²SCAN in our DFT code at 500 eV (PAW, Γ point, dipole correction) then relaxed it for up to 12 steps, towards 0.12 eV/Å. Atoms tagged 0 stayed where the potentials put them, and those tagged 2 moved as one body. The undoped stacks' and crystalline oxides' values were calculated beforehand in our DFT code, with the same PAW files. A threshold shift is the vacuum step of a blank, which is the same stack with a layer of HfO₂, less this stack's. The learned potential is poor for open 4f shells, so it melted Y in place of Sm, and only the DFT relaxation tells the two apart. There Sm is trivalent, with its 4f electrons held in the core, so their levels are left out of the gap.", "check_against_measurements": "This method missed its check: for six elements, differences between mean shifts were 0.32 V off, where 0.25 was allowed and predicting no change gives 0.44. That supports a large change's direction, and not its size. The other quantities are unchecked. No measured shift was compared for Sm.", "limits": "There is no silicon channel, gate metal or fixed charge, and the layer was put at the interface by hand. The potentials have no explicit long-range electrostatics. PET-MAD's energies favour large dipoles more than r²SCAN's do, so it probably exaggerates differences between layers. The slab's free faces can set its gap. The melt's height is fixed by an assumed volume for each oxide, which the added thickness mostly repeats.", "note": "This is one small glass. Its step scatters from glass to glass by 0.6 to 1.2 V, depending on the layer, so only the mean of many is a prediction. A state's shares are as our DFT code divides it among the atoms, and another division would give other shares.", "caution": "Some of these results are doubtful; see the notes after them.", "zero_of_the_shifts": "The blank only adds HfO₂ to HfO₂, which should shift nothing, yet its vacuum step lies 0.26 ± 0.05 V from that of the stack with no layer, for an unknown cause. So the zero of these shifts is unsure by about that much, and those from the blank were mostly more negative than the measured ones.", "threshold_shift_of_all_cells_V": {"mean": -0.612, "standard_error": 0.08, "cells": 127, "mean_from_the_stack_with_no_layer": -0.344}, "r2SCAN": {"vacuum_step_hafnia_less_silica_eV": -0.967, "slab_gap_eV": 4.285, "highest_filled_state_shares": {"O": 0.95, "Si": 0.01, "Hf": 0.02, "Sm": 0.02}, "lowest_empty_state_shares": {"O": 0.44, "Si": 0.0, "Hf": 0.52, "Sm": 0.05}, "threshold_shift_V": -0.728, "largest_force_left_eV_per_angstrom": 0.092, "dopants": {"Sm": {"effective_coordination_number": 5.22, "oxygen_bond_angstrom": 2.311, "share_of_its_oxygens_on_Si": 0.5, "share_of_its_oxygens_on_Hf": 0.62}}, "Si_O_Si_bridges": 39, "oxygens_on_one_Si": 18, "O_O_bonds": 0}, "structure_from_the_learned_potentials": {"cell_angstrom": [10.5, 10.5, 29.0], "elements": "O O O O O Si Si O O O O O O O Si O O Si O O O Si Si Si Si O O Si O O O Si O Si O O O O O O O Si O O O Si O Si O O Si Si O O Si O Si O O Si Si O O O Si O Si O O Si O Si O O O O Hf Hf O Hf Hf O O O O O O O O Hf O O Hf Hf O Hf O Hf Hf O O O Hf O Hf Hf O Hf O Hf O O O O Hf O Hf Hf O Hf O Hf O Hf O O O O O O O O O O O O O O O Hf Hf Hf O O O O O Sm Sm Sm O O O O Sm O Sm Sm O O Sm O O Sm", "tags": "00010000110000011110000101110100111110010010011010111110110100111001111021121221221111122221212221111121122211212212122211121112221211222121211211111111111111111111", "positions_angstrom": [[8.595, 2.858, 5.114], [7.49, 2.323, 7.424], [4.572, 2.184, 7.708], [4.823, 6.417, 11.63], [8.938, 7.068, 8.365], [7.246, 3.088, 6.015], [4.482, 1.883, 6.119], [7.182, 4.684, 6.297], [8.791, 2.754, 11.456], [4.944, 0.14, 9.253], [0.291, 10.341, 7.778], [3.583, 8.041, 5.662], [9.866, 8.601, 6.072], [5.073, 6.066, 6.226], [10.054, 2.414, 5.716], [0.23, 4.368, 11.039], [0.905, 1.889, 10.919], [4.885, 1.759, 9.319], [3.608, 2.142, 10.296], [5.875, 2.416, 5.435], [7.478, 7.368, 6.263], [3.532, 6.531, 6.266], [8.811, 2.454, 8.346], [5.383, 7.904, 11.104], [6.568, 6.095, 6.8], [8.963, 3.929, 9.056], [2.549, 10.31, 10.359], [2.441, 1.281, 11.154], [2.935, 6.519, 7.786], [3.15, 5.129, 10.057], [10.207, 0.818, 5.378], [3.209, 9.513, 6.249], [3.318, 4.82, 12.78], [8.526, 0.043, 13.147], [1.926, 6.775, 11.845], [0.263, 3.324, 13.239], [8.969, 1.159, 9.259], [2.65, 5.409, 5.452], [6.499, 6.269, 8.421], [6.294, 2.228, 10.1], [4.184, 0.282, 5.874], [2.167, 3.931, 5.993], [0.729, 5.719, 9.042], [8.343, 9.506, 7.891], [10.048, 2.59, 7.326], [7.712, 6.767, 9.423], [7.079, 4.122, 15.134], [9.527, 10.202, 8.788], [6.901, 7.694, 10.466], [0.786, 3.398, 5.29], [3.24, 5.849, 11.531], [1.315, 7.987, 16.44], [9.888, 9.288, 10.067], [4.264, 8.271, 9.982], [10.393, 2.906, 11.698], [2.064, 4.099, 7.627], [3.666, 9.643, 9.357], [5.851, 0.868, 18.175], [1.741, 9.798, 5.654], [9.97, 4.979, 9.767], [8.673, 8.107, 7.096], [3.147, 9.31, 7.852], [5.456, 8.866, 12.345], [0.757, 7.518, 17.988], [3.394, 4.11, 16.25], [3.262, 2.797, 5.588], [2.335, 5.307, 8.698], [0.239, 9.018, 15.756], [7.626, 0.567, 11.858], [7.244, 2.124, 11.482], [9.823, 0.96, 13.465], [0.245, 10.005, 6.188], [3.901, 2.59, 23.82], [2.816, 2.791, 19.664], [3.875, 2.598, 16.641], [1.459, 2.59, 23.88], [6.957, 0.789, 19.87], [2.608, 4.339, 23.454], [9.109, 7.839, 21.866], [1.69, 7.688, 19.888], [0.02, 6.088, 22.356], [9.149, 9.594, 23.816], [2.759, 5.871, 20.101], [2.216, 3.862, 15.167], [3.21, 0.563, 18.661], [0.293, 4.296, 18.221], [10.213, 2.733, 15.852], [9.149, 2.593, 23.818], [6.707, 2.591, 23.873], [2.608, 0.839, 23.454], [6.388, 0.842, 22.055], [8.212, 4.396, 17.782], [7.854, 4.341, 23.447], [1.537, 4.299, 19.827], [1.459, 9.587, 23.879], [0.022, 2.591, 22.35], [9.111, 0.847, 21.862], [9.596, 2.573, 17.761], [1.514, 0.976, 19.717], [8.185, 6.088, 19.555], [2.991, 4.85, 17.677], [8.155, 2.439, 19.448], [2.608, 7.838, 23.456], [5.806, 7.168, 17.786], [9.66, 5.934, 18.225], [5.27, 6.091, 22.346], [6.384, 4.342, 22.056], [7.855, 7.84, 23.448], [5.731, 9.645, 20.282], [4.385, 2.262, 18.514], [3.861, 0.842, 21.868], [2.785, 8.569, 16.405], [6.708, 6.092, 23.871], [3.901, 9.594, 23.825], [6.765, 5.547, 16.426], [3.86, 7.845, 21.869], [4.31, 6.056, 18.731], [7.858, 0.842, 23.445], [1.136, 0.84, 22.064], [0.024, 9.589, 22.349], [0.946, 6.659, 15.536], [7.114, 4.235, 19.593], [0.369, 2.632, 20.317], [5.27, 2.591, 22.347], [8.748, 6.442, 16.461], [7.984, 8.784, 15.772], [6.461, 6.61, 14.648], [1.134, 4.342, 22.068], [1.461, 6.088, 23.886], [3.904, 6.091, 23.822], [0.956, 9.565, 20.235], [6.709, 9.592, 23.874], [5.637, 6.005, 20.25], [5.544, 9.84, 16.033], [9.106, 4.347, 21.863], [3.857, 4.345, 21.866], [9.149, 6.09, 23.827], [5.658, 4.374, 18.174], [1.136, 7.835, 22.067], [7.33, 10.366, 16.763], [5.27, 9.592, 22.35], [9.472, 7.689, 14.964], [5.691, 2.568, 20.185], [6.386, 7.842, 22.057], [8.849, 6.043, 10.449], [7.488, 0.378, 14.392], [9.962, 6.581, 13.336], [1.272, 5.334, 13.746], [5.527, 4.786, 13.584], [8.388, 2.506, 14.662], [8.086, 1.674, 16.71], [2.559, 1.268, 12.756], [6.577, 2.999, 12.67], [7.839, 9.795, 18.698], [10.262, 7.769, 11.53], [8.876, 8.939, 13.106], [4.255, 9.432, 17.703], [1.281, 1.854, 14.496], [4.621, 4.994, 15.627], [0.267, 6.143, 20.159], [6.942, 7.877, 19.739], [0.363, 1.116, 18.166], [3.444, 7.918, 18.987], [6.24, 8.752, 14.317]]}, "structure_after_r2SCAN": {"cell_angstrom": [10.5, 10.5, 29.0], "elements": "O O O O O Si Si O O O O O O O Si O O Si O O O Si Si Si Si O O Si O O O Si O Si O O O O O O O Si O O O Si O Si O O Si Si O O Si O Si O O Si Si O O O Si O Si O O Si O Si O O O O Hf Hf O Hf Hf O O O O O O O O Hf O O Hf Hf O Hf O Hf Hf O O O Hf O Hf Hf O Hf O Hf O O O O Hf O Hf Hf O Hf O Hf O Hf O O O O O O O O O O O O O O O Hf Hf Hf O O O O O Sm Sm Sm O O O O Sm O Sm Sm O O Sm O O Sm", "tags": "00010000110000011110000101110100111110010010011010111110110100111001111021121221221111122221212221111121122211212212122211121112221211222121211211111111111111111111", "positions_angstrom": [[8.595, 2.858, 5.114], [7.49, 2.323, 7.424], [4.572, 2.184, 7.708], [4.86, 6.362, 11.604], [8.938, 7.068, 8.365], [7.246, 3.088, 6.015], [4.482, 1.883, 6.119], [7.182, 4.684, 6.297], [8.814, 2.515, 11.416], [4.993, 0.052, 9.192], [0.291, 10.341, 7.778], [3.583, 8.041, 5.662], [9.866, 8.601, 6.072], [5.073, 6.066, 6.226], [10.054, 2.414, 5.716], [0.214, 4.191, 11.09], [0.96, 1.734, 10.814], [4.918, 1.668, 9.274], [3.644, 2.028, 10.25], [5.875, 2.416, 5.435], [7.478, 7.368, 6.263], [3.532, 6.531, 6.266], [8.811, 2.454, 8.346], [5.378, 7.837, 11.0], [6.568, 6.095, 6.8], [8.959, 3.896, 9.087], [2.618, 10.162, 10.349], [2.498, 1.146, 11.088], [2.935, 6.519, 7.786], [3.225, 5.067, 9.991], [10.207, 0.818, 5.378], [3.209, 9.513, 6.249], [3.354, 4.62, 12.63], [8.525, -0.286, 13.022], [2.017, 6.669, 11.802], [0.214, 2.928, 13.218], [8.97, 1.154, 9.24], [2.65, 5.409, 5.452], [6.499, 6.269, 8.421], [6.346, 2.09, 10.024], [4.184, 0.282, 5.874], [2.167, 3.931, 5.993], [0.744, 5.678, 9.149], [8.343, 9.506, 7.891], [10.048, 2.59, 7.326], [7.735, 6.721, 9.42], [6.966, 3.681, 15.104], [9.527, 10.202, 8.788], [6.931, 7.626, 10.474], [0.786, 3.398, 5.29], [3.313, 5.748, 11.48], [1.281, 7.568, 16.288], [9.891, 9.298, 10.055], [4.314, 8.123, 9.813], [10.41, 2.654, 11.646], [2.064, 4.099, 7.627], [3.728, 9.55, 9.326], [5.802, 0.522, 17.933], [1.741, 9.798, 5.654], [9.984, 4.891, 9.836], [8.673, 8.107, 7.096], [3.147, 9.31, 7.852], [5.338, 8.909, 12.142], [0.737, 7.095, 17.833], [3.443, 3.629, 16.099], [3.262, 2.797, 5.588], [2.335, 5.307, 8.698], [0.227, 8.614, 15.589], [7.665, 0.292, 11.726], [7.282, 1.849, 11.393], [9.909, 0.49, 13.31], [0.245, 10.005, 6.188], [3.842, 2.097, 23.58], [2.793, 2.222, 19.614], [3.972, 2.099, 16.306], [1.4, 2.096, 23.641], [6.864, 0.369, 19.642], [2.549, 3.846, 23.215], [9.049, 7.345, 21.626], [1.7, 7.196, 19.694], [-0.039, 5.595, 22.116], [9.09, 9.101, 23.577], [2.77, 5.382, 19.887], [2.244, 3.493, 15.047], [3.148, 0.183, 18.348], [0.375, 3.848, 18.027], [10.302, 2.371, 15.808], [9.089, 2.1, 23.579], [6.648, 2.098, 23.634], [2.548, 0.346, 23.214], [6.329, 0.348, 21.816], [8.289, 3.931, 17.638], [7.795, 3.847, 23.208], [1.592, 3.789, 19.637], [1.4, 9.094, 23.639], [-0.037, 2.097, 22.11], [9.052, 0.354, 21.623], [9.655, 2.115, 17.696], [1.494, 0.476, 19.494], [8.213, 5.563, 19.419], [3.088, 4.047, 17.688], [8.109, 1.974, 19.31], [2.548, 7.344, 23.216], [5.827, 6.716, 17.611], [9.705, 5.441, 18.076], [5.211, 5.598, 22.106], [6.325, 3.848, 21.817], [7.796, 7.347, 23.208], [5.627, 9.195, 20.023], [4.3, 1.894, 18.286], [3.801, 0.348, 21.629], [2.766, 8.096, 16.194], [6.649, 5.598, 23.632], [3.842, 9.1, 23.586], [6.802, 5.147, 16.353], [3.8, 7.352, 21.63], [4.327, 5.56, 18.527], [7.798, 0.348, 23.206], [1.077, 0.347, 21.825], [-0.036, 9.095, 22.11], [0.848, 6.22, 15.458], [7.128, 3.769, 19.441], [0.289, 2.138, 20.031], [5.211, 2.097, 22.108], [8.726, 6.062, 16.382], [7.959, 8.437, 15.655], [6.563, 6.201, 14.537], [1.075, 3.848, 21.829], [1.402, 5.595, 23.647], [3.844, 5.598, 23.583], [0.955, 9.07, 20.027], [6.65, 9.098, 23.634], [5.611, 5.524, 20.035], [5.517, 9.509, 15.779], [9.046, 3.854, 21.624], [3.798, 3.852, 21.626], [9.09, 5.597, 23.588], [5.731, 3.932, 17.982], [1.077, 7.342, 21.828], [7.292, 10.076, 16.521], [5.21, 9.099, 22.111], [9.398, 7.3, 14.872], [5.607, 2.115, 19.968], [6.327, 7.349, 21.818], [8.858, 5.971, 10.439], [7.524, 0.084, 14.278], [9.934, 6.312, 13.199], [1.254, 4.98, 13.596], [5.533, 4.442, 13.487], [8.488, 2.236, 14.509], [8.155, 1.321, 16.588], [2.63, 1.108, 12.674], [6.608, 2.655, 12.602], [7.788, 9.448, 18.472], [10.396, 7.698, 11.481], [8.728, 8.592, 12.998], [4.307, 8.993, 17.544], [1.377, 1.365, 14.537], [4.554, 4.724, 15.626], [0.275, 5.653, 19.959], [7.034, 7.453, 19.525], [0.378, 0.573, 17.924], [3.414, 7.382, 18.739], [6.22, 8.372, 14.08]]}, "notes_on_the_results": {"known_limit": "Where our DFT code holds a lanthanide's 4f shell in the core, it uses pslibrary's PAW files with an added f projector. That projector was set by agreement with VASP, so a repeat in VASP isn't wholly independent. "}, "run_times": ["melt and quench of 2 cells with the learned potential PET-MAD, 64 runs (164 atoms): 2,172 to 5,386 s each on 4 vCPUs (AMD EPYC, Intel Xeon).", "r²SCAN relaxation in our DFT code, 128 runs (164 atoms): 154 to 1,190 s each on 16 vCPUs (AMD EPYC, Intel Xeon).", "HSE06 single point in our DFT code, 4 runs (164 atoms): 457 to 624 s each on 16 vCPUs (AMD EPYC)."]}